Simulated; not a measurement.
{"formula": "Ba6RhAg2Au", "space_group": "P2_1/c", "property": "Mössbauer parameters", "of": {"nucleus": "197Au"}, "method": {"name": "r²SCAN", "program": "dft", "known_error": "Those of linear gold(I) were 11 to 38% too small, and those of square-planar gold(III) up to 1.9 mm/s off, most of all where the measured one is near zero."}, "notes": ["Spin–orbit coupling is left out, which can move the gradients at and beside Au. In our tests it moved some heavy elements' by next to nothing, and Bi's in Bi₂Se₃ by over half.", "Where the asymmetry is near 1, the signs and Vzz's axis say little.", "The line was fitted to shifts from −1.47 to +2.45 mm/s, so one outside that range may be further off."], "values": {"sites": {"Au": {"isomer_shift_mm_per_s": null, "quadrupole_splitting_mm_per_s": 0.59, "Vzz_1e21_V_per_m2": 4.92, "asymmetry": 0.91, "Vzz_axis": "towards a neighbouring Ba"}}}, "structure": {"cell": {"a": 7.942, "b": 8.802, "c": 14.055, "beta": 123.03}, "sites": [["Ba", "4e", 0.105, 0.0406, 0.2408], ["Ba", "4e", 0.231, 0.6952, 0.0658], ["Ba", "4e", 0.3761, 0.1729, 0.0623], ["Rh", "2a", 0, 0, 0], ["Ag", "4e", 0.3031, 0.1063, 0.7545], ["Au", "2d", 0.5, 0, 0.5]], "relaxed_in": "r²SCAN", "starting_structure": "a calculated one from the Alexandria database"}, "ground_state": {"method": "r²SCAN", "program": "dft", "energy_above_hull_meV_per_atom": 23, "magnetic_order": "none"}, "notes_on_the_results": {"notes": ["The parameters are for atoms at rest. Velocities are for the γ ray of 77.3 keV. The splitting has the sign of eQVzz, for the ground level's tabulated quadrupole moment Q of +547 mb (Stone, IAEA, INDC(NDS)-0833, 2021).", "At Au the isomer shift comes out as +9.02 mm/s.", "By Löwdin's projections in the DFT code, Au's d orbitals hold 9.71 electrons, and dxy + dx²−y² − (dxz + dyz)/2 − dz² is +0.01, with z along the axis of Vzz. These counts move charge from anions to cations, so they compare only between sites with like neighbours, and to about 0.03 electron. A positive imbalance makes Vzz more positive, but uneven p orbitals, which aren't counted, often outweigh it.", "The isomer shift is against a source in Pt, from the density at the nucleus by a straight line that is fitted to the measured shifts of 12 sites. It misses those by nearly a fifth of their range, so the shift isn't given as a value."]}, "run_times": {"this_property": ["r²SCAN single point with electric field gradients (20 atoms, 252 k-points): 62 s on 16 vCPUs (Intel Xeon).", "r²SCAN single point with electric field gradients on a coarser k-mesh as a check (20 atoms, 120 k-points): 3.5 min on 4 vCPUs (Intel Xeon).", "r²SCAN single point (20 atoms, 120 k-points): 56 s on 16 vCPUs (AMD EPYC).", "Together these used 46 vCPU-minutes."]}}